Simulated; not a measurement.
{"formula": "ZrO2", "space_group": "P4_2/nmc", "property": "point defect", "of": {"defect": "interstitial Mg"}, "method": {"name": "HSE06 supercell at one k-point, with the atoms relaxed from where r²SCAN left them after a search in PBEsol, and corrected for its size, with r²SCAN's changes of energy in a larger supercell of 144 atoms", "program": "VASP 6.6.1, with our DFT code for the band gap and the permittivities, and pydefect 0.10.1 for the correction", "known_error": "This sort of defect wasn't checked systematically, but donors' levels deeper than 0.1 eV were 0.3 eV from measured ones on average, and anion vacancies' 0.5 eV; those tests had no larger supercell and no relaxation in the hybrid. This method failed a later check on impurities of many sorts, though it would have passed without the cases in Ge. It missed 11 of 52 measured levels, and we allowed at most a fifth. With each missed one put at a band edge, it was off by 17% of the gap on average, and a guess of mid-gap by 24%. That leaves out 54 more, which it hadn't settled or hadn't been run for. Of the 33 in hosts other than Ge it missed 2, and was off by 9%, against that guess's 24%."}, "notes": ["Charges from +2 to 0 were calculated, in a supercell of 60 atoms whose images lie 9.6 Å apart. There, at one mean-value k-point, away from Γ, VASP relaxed six defect structures with PBEsol, and then, with r²SCAN, the best at each charge that the defect held. A relaxation stops, often at its first step in the second functional, once it is predicted to gain under 4 meV more in the first or 8 meV in the second, and that gain is counted. One that runs out of steps may have up to 50 meV left. The size correction (after Kumagai and Oba) uses a static permittivity of 18 to 75 by axis.", "Only its likeliest places were calculated, so a lower one may have been missed. Only the nearest neighbours are listed, so longer bonds may be left out.", "The remaining notes are on the crystal's structure and ground state.", "The gap in r²SCAN is typically 20 to 30% too narrow, by our tests."], "caution": "Some of these results are doubtful; see the notes after them.", "values": {"host_band_gap_eV": 5.73, "stable_charges": [2, 1, 0], "further_charges_may_be_stable": true, "transition_levels": [{"charges": "+2/+1", "above_valence_band_eV": 5.22, "below_conduction_band_eV": 0.51}, {"charges": "+1/0", "above_valence_band_eV": null, "below_conduction_band_eV": null}], "capture_of_a_carrier": {"charge_before": 1, "captures": "hole", "zero_phonon_line_eV": 5.22, "relaxation_energy_eV": 0.98, "mean_phonon_energy_meV": 69, "huang_rhys_factor": 14.3, "classical_barrier_to_nonradiative_capture_eV": 4.58, "emission_peak_if_radiative_eV": 4.24, "emission_width_at_300_K_eV": 0.66}}, "structure": {"origin_choice": 2, "cell": {"a": 3.601, "c": 5.228}, "sites": [["Zr", "2a", 0.75, 0.25, 0.75], ["O", "4d", 0.25, 0.25, 0.0532]], "relaxed_in": "r²SCAN", "starting_structure": "a calculated one from the Materials Project"}, "ground_state": {"method": "r²SCAN", "program": "our DFT code", "energy_above_hull_meV_per_atom": 27, "magnetic_order": "none"}, "notes_on_the_results": {"notes": ["VASP then relaxed the perfect cell and three of the defect's structures in HSE06, on the same lattice. The perfect cell's atoms moved by up to 0.01 Å, which gained 0.01 eV, and the defect's structures were given the same moves beforehand. The valence-band top is the perfect cell's highest level, moved by r²SCAN's step from its k-point to the true top. The gap of 5.73 eV is HSE06's by our DFT code on r²SCAN's structure, plus the 0.02 eV by which relaxing widened it at the cell's k-point.", "With r²SCAN, VASP also relaxed the states that are stable or nearly so in a larger supercell, of 144 atoms whose images lie 12.7 Å apart, and corrected them likewise. That changed their energies by −0.13 eV at +2 and −0.11 eV at +1. HSE06 wasn't run in that cell, and its energies at those charges are given the same changes.", "As the Fermi level rises through the gap, the defect's charge goes from +2 to +1, then 0. (+2/+1) lies 5.22 eV above the valence-band top and 0.51 eV below the conduction-band bottom. (+1/0) isn't settled: at a charge of 0, a further electron may well be held like the one before it, but this method can't show by how much. It isn't known whether the defect can turn negative.", "Counting from the valence-band top, the study from r²SCAN's energies, in HSE06's gap of 5.71 eV on r²SCAN's structure, has (+2/+1) at 5.02 eV; (+1/0) not settled. That study's energy at a charge of +1 isn't plain r²SCAN's, whose self-interaction tends to spread a carrier. The trapped electron's energy is taken from its orbital, as calculated in the same structure without that carrier.", "At a charge of +2, it has 6 O at 1.99 to 2.13 Å. At a charge of +1, with one unpaired electron and 77% of the atoms' spin on one Zr, it has 6 O at 1.98 to 2.10 Å.", "The defect's own relaxation in HSE06 gained 0.01 eV at +2 and 0.02 eV at +1. With self-interaction taken out, the study in r²SCAN traps an electron 0.69 eV from the conduction-band bottom, at a charge of +1. Methods can differ by half an eV or more on such a carrier, even on one structure.", "At a charge of +1 the defect can capture a hole from the valence-band top, which frees 5.22 eV. The atoms then move, by 2.4 amu^½ Å in mass-weighted distance, and give 0.98 eV to phonons, so the emission peaks at 4.24 eV. Of that relaxation, 0.29 eV is the correction for the cell's size, mostly for the ions' polarisation beyond it. The motion and its forces are only those within the cell. By the forces that set off that motion, the phonons' mean energy is 69 meV, and so the Huang–Rhys factor is 14. That makes the band 0.61 eV wide at half its height in the cold, and 0.66 eV at 300 K. The two states' parabolas cross 4.6 eV up, which is the classical barrier to capture without light. Any error in HSE06's gap passes into these energies. Stiff modes rule the phonons' mean energy, so the Huang–Rhys factor is a lower bound. In our one test, HSE06 put the emission of C in GaN 0.6 eV too low.", "HSE06 often makes so wide a gap too narrow, by a few tenths of an eV or, in the widest, by over 2 eV, so levels may lie further from one edge or both than is given, and one just inside the true gap may be missed.", "The functionals r²SCAN, HSE06 and DD-RSH-CAM agree that this defect can turn positive (a donor level), and that it is stable at a charge of +2, +1 and 0. A level counts here however deep it is, and needn't dope the crystal. Further charges may be stable in each. The one level that can be compared is (+2/+1): r²SCAN, HSE06 and DD-RSH-CAM put it 88%, 91% and 87% of the way up their gaps, and differ by 4% of the gap. Levels that aren't settled in r²SCAN, HSE06 or DD-RSH-CAM are left out of this comparison, and the functionals may differ more on those. These results aren't independent: each hybrid starts from r²SCAN's structures and spins and tries no other charge, and r²SCAN takes HSE06's band edges.", "Across a series of dopants between the atoms in this crystal, r²SCAN, HSE06 and DD-RSH-CAM mostly agree on the trend of the levels that all three give as values. Among 11 dopants, 33 pairs of those levels have the same charges and lie at least 5% of the gap apart in some functional, and all three put 28 of these pairs in the same order. That leaves out any level that one of them doesn't settle, on which they may agree less. On whether a dopant can turn positive, negative, both or neither anywhere in the gap, they agree for 10 of the 11 whose stable charges all three give.", "The remaining notes are on the crystal's structure and ground state.", "The crystal lies 27 meV per atom above another structure of this formula, a measured one (COD 2300296) in space group P2_1/c."]}, "run_times": {"this_property": ["Our DFT code, r²SCAN single point (6 atoms, 150 k-points): 6 s on 4 vCPUs (Intel Xeon).", "Our DFT code, HSE06 single point with band energies (6 atoms, 72 k-points, bands at 4 k-points): 11 s on 16 vCPUs (AMD EPYC).", "Our DFT code, r²SCAN single point with band energies (6 atoms, 256 k-points, bands at 4 k-points): 9 s on 4 vCPUs (Intel Xeon).", "Our DFT code, r²SCAN DFPT Γ-point phonons, permittivity and Born charges with their ground state (6 atoms, 150 k-points, further k-points of its own for the field's response): 19 s on 4 vCPUs (AMD EPYC).", "pydefect, finite-size charge corrections, 21 runs: 2 to 4 s each on 4 vCPUs, summing to 54 s.", "Its runs, timed or not, include those on the perfect crystal, and the semilocal search for the defect's structures."]}}